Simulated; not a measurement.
{"formula": "CuZn5", "space_group": "Pmma", "property": "plasma frequency and Fermi velocity", "method": {"name": "r²SCAN", "program": "The DFT code and BoltzTraP2 26.3.1", "known_error": "In our tests on 28 metals, its plasma frequencies missed the measured ones by 13% in the median and were mostly too high, most of all in the magnets Fe and FeSn, at 1.7 and 2.6 times the measured."}, "notes": ["BoltzTraP2 interpolated the bands from 3930 irreducible k-points. The sums over the Fermi surface are at 300 K, without spin–orbit coupling. The plasma frequency is Drude's, unscreened. All electrons are taken to have one mean free path λ, which isn't calculated. Correlations that make electrons heavier are left out."], "caution": "The crystal's structure or ground state is in some doubt; see the notes after the results.", "structure": {"cell": {"a": 12.687, "b": 2.716, "c": 4.677}, "sites": [["Cu", "2e", 0.25, 0, 0.1648], ["Zn", "2f", 0.25, 0.5, 0.6691], ["Zn", "4i", 0.0841, 0, 0.8354], ["Zn", "4j", 0.0869, 0.5, 0.3302]], "relaxed_in": "r²SCAN", "starting_structure": "a calculated one from the Alexandria database"}, "values": {"plasma_frequency_eV": 7.93, "rms_fermi_velocity_1e5_m_per_s": 13.5, "resistivity_times_mean_free_path_1e-16_ohm_m2": 11.0, "lowest_plasma_frequency_eV": 7.73, "highest_plasma_frequency_eV": 8.05, "resistivity_times_mean_free_path_along_best_axis_1e-16_ohm_m2": 10.6, "resistivity_times_mean_free_path_along_worst_axis_1e-16_ohm_m2": 11.5}, "ground_state": {"method": "r²SCAN", "program": "dft", "energy_above_hull_meV_per_atom": 8, "magnetic_order": "none"}, "notes_on_the_results": {"notes": ["The plasma frequency is 8.05 eV along c, 8.00 along a and 7.73 along b, with a root mean square of 7.93. On their own k-mesh, these sums have 0.18 states per eV and atom at the Fermi level.", "The resistivity times λ is 10.6 × 10⁻¹⁶ Ω m² along c, 11.0 along b and 11.5 along a, with a harmonic mean of 11.0.", "The remaining notes are on the crystal's structure and ground state.", "Another structure of this formula, one from OQMD in space group P-62m, lies 8 meV per atom below the crystal."]}, "run_times": {"this_property": ["r²SCAN single point with band energies, 11 runs (12 atoms, 280 k-points): from 11 s (bands at 98 k-points) to 70 s (bands at 1,310 k-points) on 16 vCPUs (Intel Xeon), summing to 6.0 min.", "BoltzTraP2, band interpolation and Boltzmann transport, 4 runs (12 atoms): from 10 s (6 bands, 98 irreducible k-points) to 20 s (6 bands, 1,472 irreducible k-points) on 4 vCPUs (Intel Xeon), summing to 53 s.", "BoltzTraP2, band interpolation and Boltzmann transport (12 atoms, 7 bands, 3,930 irreducible k-points): 83 s on 32 vCPUs (AMD EPYC).", "Together these used 2.4 vCPU-hours."]}}